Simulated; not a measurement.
{"formula": "Cs2MnGaS4", "space_group": "Fddd", "property": "band gap", "method": {"name": "HSE06, without phonons or spin–orbit coupling", "program": "dft", "known_error": "In our tests on 44 magnetic insulators of 3d metals, HSE06 missed the measured gap, mostly an edge of absorption, by 0.7 eV on average, and was usually too wide."}, "notes": ["Whether the gap is direct is judged in the zone of the magnetic cell, which is twice as large as the crystal's primitive cell and folds its bands.", "HSE06 can hold up moments and open a false gap in a compound that is really a metal, as many with one d electron or a mixed valence are.", "The remaining notes are on the crystal's structure and ground state.", "r²SCAN+rVV10 can choose the wrong magnetic order, or give one to a crystal that really has none."], "values": {"band_gap_eV": 1.11, "gap_type": "direct", "least_direct_gap_eV": 1.11}, "structure": {"origin_choice": 2, "cell": {"a": 5.907, "b": 13.925, "c": 23.661}, "sites": [["Cs", "16g", 0.125, 0.125, 0.3009], ["Mn", "8a", 0.125, 0.125, 0.125], ["Ga", "8b", 0.125, 0.125, 0.625], ["S", "32h", 0.1266, 0.2785, 0.4218]], "relaxed_in": "r²SCAN+rVV10", "starting_structure": "a calculated one from the Alexandria database"}, "ground_state": {"method": "r²SCAN+rVV10", "program": "dft", "energy_above_hull_meV_per_atom": 68, "band_gap_eV": 0.31, "magnetic_order": "antiferromagnetic"}, "run_times": {"this_property": ["HSE06 single point with band energies (32 atoms, 6 k-points, bands at 7 k-points, spin-polarised): 68 s on 32 vCPUs (AMD EPYC)."]}}